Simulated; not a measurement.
{"formula": "RaGa2Br6", "space_group": "R3", "property": "band gap", "method": {"name": "HSE06, without phonons or spin–orbit coupling, but for the values that name the coupling", "program": "dft"}, "notes": ["The change that spin–orbit coupling makes to the gap is from HSE06 made self-consistent with it.", "Coordinates of k are in the reciprocal axes of the conventional cell.", "The remaining notes are on the crystal's structure and ground state.", "Nearly all the compounds of Ra from which the hull is built are copies of like elements' compounds, so a missing competing phase is likelier than usual."], "structure": {"cell": {"a": 7.129, "c": 22.142}, "sites": [["Ra", "3a", 0, 0, 0], ["Ga", "3a", 0, 0, 0.2756], ["Ga", "3a", 0, 0, 0.3844], ["Br", "9b", 0.0059, 0.3755, 0.0917], ["Br", "9b", 0.0174, 0.655, 0.9012]], "relaxed_in": "r²SCAN+rVV10", "starting_structure": "a guess, made by putting other elements into another crystal's structure, with its cell estimated from like compounds, by learned potentials and a fit to DFT's volumes"}, "values": {"band_gap_eV": 4.21, "gap_type": "direct", "valence_top_at": "zone-boundary point k = (0, 0, 1.5)", "conduction_bottom_at": "zone-boundary point k = (0, 0, 1.5)", "least_direct_gap_eV": 4.21, "band_gap_with_spin_orbit_eV": 4.17, "least_direct_gap_with_spin_orbit_eV": 4.17}, "ground_state": {"method": "r²SCAN+rVV10", "program": "dft", "energy_above_hull_meV_per_atom": 35, "band_gap_eV": 3.59, "band_gap_with_spin_orbit_eV": 3.56, "magnetic_order": "none"}, "notes_on_the_results": {"notes": ["The valence bands are as high at a point near k = (0.13, 0.12, 1.5), to within 0.01 eV."], "on_the_method": {"known_error": "In our tests on ten ionic halides to which it gave 4 to 6 eV, HSE06 was 1.1 to 2.6 eV narrower than the measured band gap."}}, "run_times": {"this_property": ["HSE06 single point with band energies, 2 runs (9 atoms, 16 k-points): 35 s (bands at 2 k-points) and 45 s (bands at 4 k-points) on 16 vCPUs (Intel Xeon).", "HSE06+SOC single point with band energies (9 atoms, 16 k-points, bands at 2 k-points): 4.3 min on 32 vCPUs (Intel Xeon).", "Together these used 2.7 vCPU-hours."]}}